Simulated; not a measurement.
{"formula": "Mo3Al2C", "space_group": "P4_132", "property": "Bader charges", "method": {"name": "r²SCAN, with Bader's analysis of the density", "program": "our DFT code", "known_error": "In our tests on over 100 crystals, our DFT code's and VASP's mean charges of an element differed by 0.01 e in the median, and by about 0.3 e at most, in perchlorates, where our DFT code's match a calculation with all the electrons."}, "notes": ["A Bader charge is not an oxidation state: in a salt it's usually smaller, and in an alloy it also counts how the atoms share the space.", "Our own script averages the atoms' charges, and gives any maximum of the density on a bond between two like atoms of a non-metal or metalloid to those atoms.", "Electrons between the atoms, as in an electride, count as an atom's unless the density has a maximum there."], "structure": {"cell": {"a": 6.853}, "sites": [["Mo", "12d", 0.125, 0.2015, 0.4515], ["Al", "8c", 0.0668, 0.0668, 0.0668], ["C", "4a", 0.375, 0.375, 0.375]], "relaxed_in": "r²SCAN", "starting_structure": "a calculated one from the Materials Project"}, "values": {"mean_charges_e": {"Mo": 0.12, "Al": 0.58, "C": -1.51}, "mean_basin_volumes_Å3": {"Mo": 16.2, "Al": 11.2, "C": 9.6}}, "ground_state": {"method": "r²SCAN", "program": "our DFT code", "energy_above_hull_meV_per_atom": 61, "magnetic_order": "none"}, "run_times": {"this_property": ["Our DFT code, r²SCAN single point with Bader charges (24 atoms, 250 k-points): 57 s on 4 vCPUs (AMD EPYC)."]}}